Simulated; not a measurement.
{"formula": "CrBON", "space_group": "Pmc2_1", "property": "lattice thermal conductivity", "of": {"temperature_K": 300}, "method": {"name": "the phonons' Boltzmann equation with three-phonon, four-phonon and isotope scattering but none by spins, and wave-like tunnelling between branches, on forces from r²SCAN", "program": "The DFT code, phono3py 4.13 and FourPhonon 1.3, with our own scripts for the force constants", "known_error": "In our test of r²SCAN near 300 K on 44 crystals that are bonded in three dimensions, it lay typically 13% above single crystals' measured values and 50% above polycrystals', and one in ten was off by a factor of 2. None of those was a metal or a magnet, or held hydrogen."}, "notes": ["The conductivity is a mean over directions, for the perfect lattice as it is at 0 K, whether or not that survives to this temperature.", "The force constants were fitted to the forces in 86 randomly displaced supercells, with Born charges found by perturbation theory with PBEsol+U, on the crystal as relaxed in that, with a U of 2.8 eV on Cr.", "The forces are those of the antiferromagnetic state that was calculated, at 0 K. Heat that the spins carry is left out, and so is their scattering of phonons. That scattering would lower the lattice's part, above all where the spins are disordered. In our test at 300 K, MnF₂, MnO and MnTe, and NiO and Fe₂O₃ with a U, came out at 0.7 to 1.4 times their measured conductivities, but Cr₂O₃ at 3.4 times.", "The strongest bonds set the cubic forces' share, which says little of a loosely held atom.", "The carriers' medians are weighted by the heat that each mode carries, and that of the free path needn't be the product of the other two. These medians follow whichever modes still carry the heat, so more scattering can raise them.", "The carriers' speed along a direction is only its part that way, and the figures that name no direction are of the mean.", "Branches are counted from the lowest at each wavevector.", "The phonons' mesh has 1,377 wavevectors, and a listed mode's share of the heat is that of all its equivalent wavevectors together. The modes nearest Γ also stand for the longer waves that the mesh misses, so their shares, and those of the lowest frequencies, depend on the mesh.", "Tunnelling between branches is in the conductivity, and is left out of the shares of the heat and of the medians.", "The grains' walls are taken to scatter every phonon. The values by axis within one grain include tunnelling.", "The crystal is taken as perfectly ordered, and any mixing of its elements on one kind of site, as in a solid solution, would usually lower the conductivity, and greatly if their masses differ widely.", "The heat capacity and the diffusivity too are the vibrations' alone.", "Wavevectors q are in the reciprocal axes of the conventional cell.", "The remaining notes are on the crystal's structure and ground state.", "r²SCAN can choose the wrong magnetic order, or give one to a crystal that really has none."], "caution": "The crystal's structure or ground state is in some doubt; see the notes after the results.", "structure": {"cell": {"a": 2.653, "b": 5.465, "c": 4.601}, "sites": [["Cr", "2a", 0, 0.1144, 0], ["B", "2b", 0.5, 0.3907, 0.4247], ["O", "2a", 0, 0.255, 0.5251], ["N", "2b", 0.5, 0.3708, 0.0893]], "relaxed_in": "r²SCAN", "starting_structure": "a calculated one from the Open Quantum Materials Database"}, "values": {"conductivity_W_per_m_K": 24, "conductivity_by_axis_W_per_m_K": {"a": 40, "b": 17, "c": 16}, "isotopically_pure_conductivity_W_per_m_K": 25, "conductivity_in_100_nm_grains_W_per_m_K": 18, "conductivity_by_axis_within_one_100_nm_grain_W_per_m_K": {"a": 31, "b": 11, "c": 11}, "frequency_below_which_heat_is_carried_in_100_nm_grains_cm-1": {"50%": 208, "90%": 440}, "percent_of_heat_by_the_lowest_three_branches_in_100_nm_grains": 51, "lattice_thermal_diffusivity_mm2_per_s": 8.3, "isochoric_heat_capacity_MJ_per_m3_K": 2.95, "heat_carriers": {"median_free_path_nm": 24, "median_speed_km_per_s": 4.4, "median_lifetime_ps": 5.3, "percent_of_heat_capacity_that_carries_half_the_heat": 4.0}, "heat_carriers_along_the_best_direction": {"median_speed_km_per_s": 3.8, "median_lifetime_ps": 4.7, "percent_of_heat_capacity_that_carries_half_the_heat": 4.2}, "heat_carriers_along_the_worst_direction": {"median_speed_km_per_s": 3.2, "median_lifetime_ps": 5.8, "percent_of_heat_capacity_that_carries_half_the_heat": 1.4}, "frequency_below_which_heat_is_carried_cm-1": {"50%": 169, "90%": 390}, "percent_of_heat_by_frequency_cm-1": {"0 to 100": 26, "100 to 200": 31, "200 to 300": 24, "300 to 400": 9, "400 to 500": 4, "500 to 600": 2, "over 600": 4}, "percent_of_heat_by_branch": {"1": 14, "2": 22, "3": 24, "4": 8, "5": 9, "6": 8, "7 to 24": 15}, "modes_that_carry_the_most_heat": [{"branch": 3, "at": "q = (0, 1/9, 0)", "equivalent_wavevectors": 2, "frequency_cm-1": 76, "speed_km_per_s": 11, "lifetime_ps": 46, "percent_of_heat": 3.4}, {"branch": 2, "at": "q = (0, 0, 1/9)", "equivalent_wavevectors": 2, "frequency_cm-1": 36, "speed_km_per_s": 4.4, "lifetime_ps": 100, "percent_of_heat": 1.6}, {"branch": 1, "at": "q = (1/17, 0, 0)", "equivalent_wavevectors": 2, "frequency_cm-1": 33, "speed_km_per_s": 4.3, "lifetime_ps": 110, "percent_of_heat": 1.5}, {"branch": 3, "at": "q = (0, 0, 1/9)", "equivalent_wavevectors": 2, "frequency_cm-1": 67, "speed_km_per_s": 7.8, "lifetime_ps": 30, "percent_of_heat": 1.4}, {"branch": 3, "at": "q = (1/17, 1/9, 1/9)", "equivalent_wavevectors": 8, "frequency_cm-1": 103, "speed_km_per_s": 8.1, "lifetime_ps": 8.4, "percent_of_heat": 1.2}, {"branch": 2, "at": "q = (0, 1/9, 1/9)", "equivalent_wavevectors": 4, "frequency_cm-1": 63, "speed_km_per_s": 5.7, "lifetime_ps": 28, "percent_of_heat": 1.2}, {"branch": 2, "at": "q = (1/17, 0, 0)", "equivalent_wavevectors": 2, "frequency_cm-1": 37, "speed_km_per_s": 5.3, "lifetime_ps": 56, "percent_of_heat": 1.1}, {"branch": 3, "at": "q = (1/17, 1/9, 0)", "equivalent_wavevectors": 4, "frequency_cm-1": 93, "speed_km_per_s": 8.9, "lifetime_ps": 11, "percent_of_heat": 1.0}], "heat_capacity_weighted_anharmonic_linewidth_percent_of_frequency": 1.4, "cubic_forces_at_classical_thermal_displacements_percent_of_harmonic": 12, "four_phonon_percent_of_heat_carrying_phonons_scattering": 5, "tunnelling_percent_of_conductivity": 1}, "ground_state": {"method": "r²SCAN", "program": "dft", "energy_above_hull_meV_per_atom": 549, "magnetic_order": "antiferromagnetic"}, "notes_on_the_results": {"notes": ["The conductivity would be 6% higher without four-phonon scattering, and 4% lower in the relaxation-time approximation.", "Our own correction for the longest sound waves, which phono3py's mesh samples poorly, gives 8% of the conductivity.", "By the fitted force constants, the lowest optical mode at Γ is 153 cm⁻¹, moving the atoms mostly along a, with 94% of its kinetic energy on Cr; and the lowest mode of the waves that double the cell, at q = (0, 1/2, 0), is 79 cm⁻¹, moving the atoms mostly along c, with 33% of its kinetic energy on O, 25% on N, 23% on Cr and 19% on B. A mode can be low because its atoms are heavy, so these shares needn't show which atom is held most loosely.", "A separate calculation of its harmonic spectrum, by frozen waves, found no imaginary mode at its own wavevectors.", "The remaining notes are on the crystal's structure and ground state.", "Another structure of this formula, one from OQMD in space group Pmc2_1 too but with its atoms arranged differently, lies 227 meV per atom below the crystal.", "Without a U, the gap in r²SCAN of a compound with moments on an open d shell can be several times too narrow."]}, "run_times": {"this_property": ["Drawing of randomly displaced supercells: 2 s on 4 vCPUs (AMD EPYC).", "r²SCAN single point, 90 runs (spin-polarised): from 10 s (48 atoms, 18 k-points) to 65 s (80 atoms, 24 k-points) on 16 vCPUs, summing to 33 min.", "PBEsol+U single point, 6 runs (16 atoms, spin-polarised): from 9 s (80 k-points) to 27 s (320 k-points) on 4 vCPUs (AMD EPYC), summing to 89 s.", "PBEsol+U search for the lowest filling of the orbitals, 2 runs (16 atoms, 24 k-points, spin-polarised, light settings): 9 to 10 s each on 4 vCPUs (AMD EPYC).", "PBEsol+U relaxation (16 atoms, 80 k-points, spin-polarised, 7 steps): 29 s on 4 vCPUs (AMD EPYC).", "PBEsol+U relaxation (16 atoms, 140 k-points, spin-polarised, 2 steps): 9 s on 16 vCPUs (AMD EPYC).", "PBEsol+U single point with band energies, 2 runs (16 atoms, 294 k-points, spin-polarised): 11 s (bands at 30 k-points) and 20 s (bands at 180 k-points) on 16 vCPUs (AMD EPYC).", "PBEsol+U single point with band energies (16 atoms, 294 k-points, bands at 10 k-points, spin-polarised): 20 s on 4 vCPUs (AMD EPYC).", "PBEsol+U DFPT permittivity and Born charges with their ground state (16 atoms, 160 k-points, further k-points of its own for the field's response, spin-polarised): 57 s on 16 vCPUs (AMD EPYC).", "phono3py and FourPhonon, phonon Boltzmann transport with three-phonon scattering and randomly sampled four-phonon processes, after a fit of force constants to given forces (8 atoms, 1,377 three-phonon q-points): 6.7 min on 16 vCPUs (AMD EPYC).", "Together these used 11 vCPU-hours."]}}